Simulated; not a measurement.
{"formula": "HfNiCuZn", "space_group": "F-43m", "property": "Bader charges", "method": {"name": "r²SCAN, with Bader's analysis of the density", "program": "our DFT code", "known_error": "In our tests on over 100 crystals, our DFT code's and VASP's mean charges of an element differed by 0.01 e in the median, and by about 0.3 e at most, in perchlorates, where our DFT code's match a calculation with all the electrons."}, "notes": ["A Bader charge is not an oxidation state: in a salt it's usually smaller, and in an alloy it also counts how the atoms share the space.", "Our own script averages the atoms' charges, and gives any maximum of the density on a bond between two like atoms of a non-metal or metalloid to those atoms.", "Electrons between the atoms, as in an electride, count as an atom's unless the density has a maximum there.", "The values leave out spin–orbit coupling."], "values": {"mean_charges_e": {"Hf": 1.57, "Ni": -0.87, "Cu": -0.64, "Zn": -0.06}, "mean_basin_volumes_Å3": {"Hf": 13.2, "Ni": 15.1, "Cu": 14.3, "Zn": 13.3}}, "structure": {"cell": {"a": 6.069}, "sites": [["Hf", "4a", 0, 0, 0], ["Ni", "4c", 0.25, 0.25, 0.25], ["Cu", "4d", 0.75, 0.75, 0.75], ["Zn", "4b", 0.5, 0.5, 0.5]], "relaxed_in": "r²SCAN", "starting_structure": "a calculated one from the Open Quantum Materials Database"}, "ground_state": {"method": "r²SCAN", "program": "our DFT code", "energy_above_hull_meV_per_atom": 53, "magnetic_order": "none"}, "run_times": {"this_property": ["Our DFT code, r²SCAN single point with Bader charges (4 atoms, 16×16×16 k-mesh): 25 s on 4 vCPUs (AMD EPYC)."]}}